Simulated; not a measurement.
{"formula": "Ce4CI2Br3", "space_group": "C2/m", "property": "band gap", "method": {"name": "HSE06, without phonons or spin–orbit coupling", "program": "dft", "known_error": "In our tests HSE06 left no gap in two magnets that are measured to have one of about 1 eV or more."}, "notes": ["The calculation keeps the crystal's symmetry, so it could miss a gap that needs orbitals or charges to order, or atoms to pair.", "The remaining notes are on the crystal's structure and ground state.", "r²SCAN+U can choose the wrong magnetic order, or give one to a crystal that really has none."], "caution": "Some of these results are doubtful; see the notes after them.", "structure": {"cell": {"a": 19.048, "b": 4.047, "c": 8.499, "beta": 102.75}, "sites": [["Ce", "4i", 0.1375, 0, 0.0725], ["Ce", "4i", 0.501, 0, 0.7942], ["C", "2a", 0, 0, 0], ["I", "4i", 0.3264, 0, 0.1966], ["Br", "2c", 0, 0, 0.5], ["Br", "4i", 0.341, 0, 0.6596]], "relaxed_in": "r²SCAN+U (U = 1 eV on Ce)", "starting_structure": "a calculated one from the Open Quantum Materials Database"}, "values": {"band_gap_eV": 0.0, "sizes_of_the_largest_moments_within_atomic_spheres_μB": {"Ce": 1.03}}, "ground_state": {"method": "r²SCAN+U", "program": "dft", "energy_above_hull_meV_per_atom": 2, "band_gap_eV": 0.0, "band_gap_with_spin_orbit_eV": 0.0, "magnetic_order": "antiferromagnetic", "kind_of_order_is_decided_in_this_method": false}, "notes_on_the_results": {"notes": ["HSE06's run for the gap ends with other moments than the ground state's: the net moment per formula unit goes from 0.00 to 0.56 μB.", "The remaining notes are on the crystal's structure and ground state.", "One compound that might be among its lowest competing phases, Ce₁₀C₄I₁₅ (structure by analogy, space group P-1, with 29 atoms in its primitive cell), went uncalculated, so the energy above the hull may be too low.", "The magnetic order is undecided, since the lowest states are too close to rank with confidence.", "The crystal comes out as a metal with its U, which suits insulators: a U favours moments, and an order of charges or orbitals that would open a gap can be missed."]}, "run_times": {"this_property": ["HSE06 single point with band energies, with its SCF unconverged, 2 runs (20 atoms, 18 k-points, bands at 9 k-points, spin-polarised): 86 s to 2.9 min each on 32 vCPUs (AMD EPYC).", "PBEsol+U single point, with its SCF unconverged, 2 runs (20 atoms, 6 k-points, spin-polarised): 66 s to 9.3 min each on 4 vCPUs (AMD EPYC).", "PBEsol+U single point (20 atoms, 6 k-points, spin-polarised): 14 min on 16 vCPUs (Intel Xeon).", "PBEsol+U single point (20 atoms, 6 k-points, spin-polarised): 46 s on 4 vCPUs (AMD EPYC).", "PBEsol+U search for the lowest filling of the orbitals (20 atoms, 6 k-points, spin-polarised, light settings): 2.4 min on 4 vCPUs (AMD EPYC).", "HSE06 single point with band energies (20 atoms, 18 k-points, bands at 9 k-points, spin-polarised): 2.7 h on 32 vCPUs (AMD EPYC).", "Together these used 92 vCPU-hours."]}}